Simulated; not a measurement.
{"formula": "GdHIF", "space_group": "R-3m", "property": "Mössbauer parameters", "of": {"nucleus": "155Gd"}, "method": {"name": "r²SCAN+rVV10", "program": "dft", "known_error": "In our tests its isomer shifts missed 17 measured ones by 0.02 mm/s on average, of a range of 0.7."}, "notes": ["The parameters are for atoms at rest. Velocities are for the γ ray of 86.5 keV. The coupling is eQVzz, for the ground level's tabulated quadrupole moment Q of +1270 mb (Stone, IAEA, INDC(NDS)-0833, 2021).", "The isomer shift is against a source in SmPd₃, from the density at the nucleus by a straight line that is fitted to the measured shifts of 17 sites. Thirteen of those sites are in closely related silicides, and none is in an oxide. In our tests on three metals, Vzz was 0.4 to 1.6 times the measured one.", "Spin–orbit coupling is left out, which can move the gradients at and beside Gd and I. In our tests it moved some heavy elements' by next to nothing, and Bi's in Bi₂Se₃ by over half.", "The gradients are those of the magnetic state, whose order, uneven filling of the orbitals or slight distortion can give a site a gradient or an asymmetry that the structure's symmetry forbids.", "The remaining notes are on the crystal's structure and ground state.", "The gap of a halide in r²SCAN+rVV10 is typically 25 to 35% too narrow, by our tests.", "With spin–orbit coupling a gap in r²SCAN+rVV10 is usually too narrow, so it needn't be nearer the real one than the gap without.", "r²SCAN+rVV10 can choose the wrong magnetic order, or give one to a crystal that really has none."], "caution": "The crystal's structure or ground state is in some doubt; see the notes after the results.", "values": {"sites": {"Gd": {"isomer_shift_mm_per_s": 0.63, "quadrupole_coupling_mm_per_s": 1.12, "Vzz_1e21_V_per_m2": 2.55, "asymmetry": 0.01, "Vzz_axis": "along c (towards a neighbouring F)"}}}, "structure": {"cell": {"a": 3.923, "c": 34.076}, "sites": [["Gd", "6c", 0, 0, 0.1165], ["H", "6c", 0, 0, 0.4509], ["I", "6c", 0, 0, 0.2815], ["F", "6c", 0, 0, 0.1854]], "relaxed_in": "r²SCAN+rVV10", "starting_structure": "a calculated one, made by putting other elements into a structure from the Materials Project or the Crystallography Open Database and relaxing it with the learned potential PET-OMat"}, "ground_state": {"method": "r²SCAN+rVV10", "program": "dft", "energy_above_hull_meV_per_atom": 41, "magnetic_order": "antiferromagnetic"}, "notes_on_the_results": {"notes": ["No hyperfine field is given, since in our tests at Eu and Gd its contact part was 3 to 8 times the whole measured field.", "The remaining notes are on the crystal's structure and ground state.", "The ground state's band edges weren't searched for again with spin–orbit coupling, so its gap with that may be too wide."]}, "run_times": {"this_property": ["r²SCAN+rVV10 single point with electric field gradients (32 atoms, 128 k-points, spin-polarised): 56 s on 16 vCPUs (AMD EPYC)."]}}